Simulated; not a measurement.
{"formula": "Mg2ZnGa2", "space_group": "Amm2", "property": "plasma frequency and Fermi velocity", "method": {"name": "r²SCAN", "program": "The DFT code and BoltzTraP2 26.3.1", "known_error": "In our tests on 28 metals, its plasma frequencies missed the measured ones by 13% in the median and were mostly too high, most of all in the magnets Fe and FeSn, at 1.7 and 2.6 times the measured."}, "notes": ["BoltzTraP2 interpolated the bands from 2518 irreducible k-points. The sums over the Fermi surface are at 300 K, without spin–orbit coupling. The plasma frequency is Drude's, unscreened. All electrons are taken to have one mean free path λ, which isn't calculated. Correlations that make electrons heavier are left out."], "values": {"plasma_frequency_eV": 8.33, "rms_fermi_velocity_1e5_m_per_s": 12.5, "resistivity_times_mean_free_path_1e-16_ohm_m2": 9.42, "lowest_plasma_frequency_eV": 7.49, "highest_plasma_frequency_eV": 9.26, "resistivity_times_mean_free_path_along_best_axis_1e-16_ohm_m2": 7.86, "resistivity_times_mean_free_path_along_worst_axis_1e-16_ohm_m2": 10.7}, "structure": {"cell": {"a": 3.146, "b": 4.215, "c": 13.464}, "sites": [["Mg", "2a", 0, 0, 0], ["Mg", "2a", 0, 0, 0.2252], ["Zn", "2b", 0.5, 0, 0.4145], ["Ga", "2b", 0.5, 0, 0.6101], ["Ga", "2b", 0.5, 0, 0.8121]], "relaxed_in": "r²SCAN", "starting_structure": "a calculated one from the Alexandria database"}, "ground_state": {"method": "r²SCAN", "program": "dft", "energy_above_hull_meV_per_atom": 63, "magnetic_order": "none"}, "notes_on_the_results": {"notes": ["The plasma frequency is 9.26 eV along a, 8.16 along c and 7.49 along b, with a root mean square of 8.33. On their own k-mesh, these sums have 0.30 states per eV and atom at the Fermi level.", "The resistivity times λ is 7.86 × 10⁻¹⁶ Ω m² along a, 10.2 along c and 10.7 along b, with a harmonic mean of 9.42."]}, "run_times": {"this_property": ["r²SCAN single point with band energies, 5 runs (5 atoms, 576 k-points): from 19 s (bands at 156 k-points) to 40 s (bands at 320 k-points) on 4 vCPUs, summing to 2.5 min.", "r²SCAN single point with band energies, 2 runs (5 atoms, 576 k-points): 11 s (bands at 946 k-points) and 20 s (bands at 2,518 k-points) on 16 vCPUs (AMD EPYC).", "BoltzTraP2, band interpolation and Boltzmann transport, 4 runs (5 atoms, 5 bands): from 9 s (378 irreducible k-points) to 36 s (2,518 irreducible k-points) on 4 vCPUs (AMD EPYC), summing to 75 s.", "Together these used 23 vCPU-minutes."]}}